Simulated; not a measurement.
{"formula": "Pd2CuAu", "space_group": "R-3m", "property": "Bader charges", "method": {"name": "r²SCAN, with Bader's analysis of the density", "program": "our DFT code", "known_error": "In our tests on over 100 crystals, our DFT code's and VASP's mean charges of an element differed by 0.01 e in the median, and by about 0.3 e at most, in perchlorates, where our DFT code's match a calculation with all the electrons."}, "notes": ["A Bader charge is not an oxidation state: in a salt it's usually smaller, and in an alloy it also counts how the atoms share the space.", "Our own script averages the atoms' charges, and gives any maximum of the density on a bond between two like atoms of a non-metal or metalloid to those atoms.", "Electrons between the atoms, as in an electride, count as an atom's unless the density has a maximum there.", "The values leave out spin–orbit coupling."], "caution": "The crystal's structure or ground state is in some doubt; see the notes after the results.", "structure": {"cell": {"a": 2.789, "c": 26.429}, "sites": [["Pd", "6c", 0, 0, 0.2563], ["Cu", "3a", 0, 0, 0], ["Au", "3b", 0, 0, 0.5]], "relaxed_in": "r²SCAN", "starting_structure": "a calculated one from the Alexandria database"}, "values": {"mean_charges_e": {"Pd": -0.1, "Cu": 0.25, "Au": -0.05}, "mean_basin_volumes_Å3": {"Pd": 15.5, "Cu": 11.7, "Au": 16.7}}, "ground_state": {"method": "r²SCAN", "program": "our DFT code", "energy_above_hull_meV_per_atom": 45, "magnetic_order": "none"}, "notes_on_the_results": {"notes": ["The remaining notes are on the crystal's structure and ground state.", "Another structure of this formula, one from Alexandria in space group P4/mmm, lies 33 meV per atom below the crystal."]}, "run_times": {"this_property": ["Our DFT code, r²SCAN single point with Bader charges (4 atoms, 3,456 k-points): 18 s on 4 vCPUs (AMD EPYC)."]}}